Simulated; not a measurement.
{"fragment": "Ni(cyclo[C(CHCH3)CHCHCHCH])(EtCp)", "formula": "NiC14H17", "abbreviations": {"EtCp": "ethylcyclopentadienyl, C7H9"}, "face": "NiAl(100)", "about": "Part of a network of reactions for the thermal atomic layer deposition of NiAl on itself. The slab was cut from the crystal at rev-vdW-DF2's lattice (a = 2.881 Å), and is 8.6 Å thick, with its lowest 57% of atoms held and Al outermost. In rev-vdW-DF2 its surface energy is 26% above that of the lowest face that was tried, (110), at chemical potentials midway between those of the film's equilibria with its two neighbouring solids. In rev-vdW-DF2's tests of this slab with Cl, CO and an adatom, a finer k-mesh than the energies' moved an energy of adsorption by up to 0.02 eV (1.4%), a wider cell (where the site was the same) by 0.007 eV (0.4%), and more held layers by 0.03 eV (1.9%), where the percentages are of those energies' mean size.", "method": "Plane-wave PAW DFT. rev-vdW-DF2 made the structures and vibrations, from starts that learned potentials proposed, and r²SCAN+rVV10, optB88-vdW and RPBE are single points on those structures. optB88-vdW is close kin to rev-vdW-DF2, so their agreement shows little, and RPBE has no dispersion, so it binds large fragments too weakly. A star marks what is adsorbed. Each fragment is alone in its cell on a clean face, where a film that grows is crowded and rough. Energies are electronic, with no zero-point energy unless they say so. The slab is Al72Ni54, with its lowest 72 atoms held, in a cell of 1.49 nm² by 27.5 Å, with a dipole correction. Its k-mesh is 2×2 shifted for structures and 3×3 shifted for energies, which are extrapolated from a Gaussian smearing of 0.2 eV. Each energy had a search for lower electronic states. rev-vdW-DF2's also tested for a magnet, and the other methods have spin only where it found one. Free molecules and solids were relaxed in rev-vdW-DF2 too, in cells and meshes of their own, and each method has one cutoff for them and the slab. Atoms count as bonded within 1.22 times the sum of their covalent radii plus 0.1 Å, and hollows of different stacking aren't told apart. Wavenumbers are with the slab held still, so by the reduced mass the stretch of a bond to one of its atoms is too low, by up to about half where that atom is much the lighter.", "search": "The learned potential PET-MAD relaxed 112 starts, which were made by docking it at random sites. It then tried 96 changes to the lowest. Another learned potential relaxed 144 more starts. DFT relaxed 6 of the proposed structures. Its state came from none of those searches' starts, but from a second search or a saddle's descent.", "known_errors": ["Against 9 binding energies of H, O and small molecules on Ru, Rh and Ir, derived from measurements, the mean absolute error was 0.33 eV (29% of the mean size) in rev-vdW-DF2, 0.49 (43%) in r²SCAN+rVV10, 0.33 (29%) in optB88-vdW and 0.29 (25%) in RPBE. In rev-vdW-DF2, all of them were too strong. RPBE's error is mostly that of NH₃ and two alkanes, which it binds too weakly or not at all. In rev-vdW-DF2, 7 differences between them of over 0.2 eV (0.61 on average) were 25% off, and 100% had the right sign. So rev-vdW-DF2 missed our pass mark (0.2 eV and 25%, with differences under 50% off and 85% right in sign). Trends between faces are barely tested. No measured case had a halogen, a precursor or a large ligand, or was on Mo or a compound.", "In all 26 whole reactions that were checked against tabulated enthalpies (of metal halides, carbonyls and RuO₄), all four methods put the way from the gaseous precursor to the film too far uphill, by a mean 1.6 to 1.9 eV a molecule (47% to 57% of the mean size). Their spread doesn't show this error, and how it's shared among the steps is unknown.", "A random 75 early fragments were searched again, about three times as hard and from another seed. In rev-vdW-DF2 that found a state over 0.1 eV lower (3% of a mean formation energy) in 6 of them, by at most 0.8 eV. The larger ones among them had had about 50 to 65 starts on PET-MAD, where later ones have 112."], "first_starts_that_became_something_else_on_PET-MAD": {"Ni(cyclo[C(CHCH3)CHCHCHCH])* + (EtCp)*": 4, "Ni(EtCp)* + cyclo[C(CHCH3)CHCHCHCH]*": 3, "Ni([CH3][CH]1[C]2[CH][CH][CH]1[CH]2)(EtCp)*": 2, "Ni(cyclo[C(CH2CH3)CCHCHCH])(cyclo[C(CHCH3)CHCHCHCH])* + H*": 1, "others": 1}, "formation_energy_eV": {"reaction": "Ni(solid) + 14 CH4(g) → Ni(cyclo[C(CHCH3)CHCHCHCH])(EtCp)* + 19.5 H2(g)", "rev-vdW-DF2": 10.19, "r²SCAN+rVV10": 11.79, "optB88-vdW": 10.02, "RPBE": 14.54, "range": "4.52 eV, 39% of their mean size (1.77 eV without RPBE)", "signs": "agree"}, "in_rev-vdW-DF2": {"bonded": "Ni to 4 Al and 1 Ni; C to 1 Al (×6)", "bonds_to_the_slab_Å": {"Ni1–Al(s)": [2.31, 2.31, 2.43, 2.5], "Ni1–Ni(s)": [2.63], "C12–Al(s)": [2.24], "C14–Al(s)": [2.05], "C16–Al(s)": [2.13], "C22–Al(s)": [2.08], "C25–Al(s)": [2.14], "C27–Al(s)": [2.54]}, "own_bonds_Å": {"C2–C6": 1.53, "C6–C9": 1.49, "Ni1–C10": 2.07, "C9–C10": 1.4, "Ni1–C12": 2.25, "C10–C12": 1.49, "C12–C14": 1.57, "C9–C16": 1.46, "C14–C16": 1.55, "C18–C22": 1.52, "C22–C24": 1.46, "C24–C25": 1.47, "C25–C27": 1.46, "C27–C29": 1.41, "C24–C31": 1.41, "C29–C31": 1.44}, "bader_charge_e": -4.33, "bader_charges_e": {"Ni1": -1.18, "C2": 0.02, "C6": 0.04, "C9": -0.05, "C10": -0.17, "C12": -0.45, "C14": -0.58, "C16": -0.52, "C18": 0.02, "C22": -0.51, "C24": -0.04, "C25": -0.5, "C27": -0.23, "C29": -0.17, "C31": -0.12}, "work_function_eV": {"clean": 4.24, "with_it": 3.65}, "d_band_centre_of_the_bonded_atoms_when_clean_eV": -1.97, "largest_move_of_a_slab_atom_Å": 0.16, "poses_and_their_eV_above_it_on_the_structures_mesh": [["Ni to 4 Al and 1 Ni; C to 1 Al (×6)", 0.0], ["Ni to 4 Al and 1 Ni; C to 1 Al (×8)", 0.09], ["Ni to 4 Al and 1 Ni; C to 1 Al (×7)", 0.38], ["Ni to 4 Al and 1 Ni; C to 1 Al (×8)", 0.44]], "structure_Å": "Ni1 0.00 0.00 1.19; C2 1.41 2.94 3.80; H3 2.08 3.72 4.17; H4 1.19 2.26 4.64; H5 1.95 2.37 3.03; C6 0.13 3.55 3.22; H7 -0.40 4.14 3.99; H8 0.40 4.29 2.44; C9 -0.85 2.59 2.64; C10 -0.76 1.19 2.70; H11 -0.08 0.72 3.43; C12 -1.97 0.55 2.12; H13 -2.40 -0.29 2.70; C14 -2.97 1.73 1.88; H15 -3.73 1.69 2.68; C16 -2.10 3.00 2.02; H17 -2.59 3.85 2.52; C18 4.91 -1.25 2.97; H19 5.99 -1.25 2.76; H20 4.77 -1.35 4.06; H21 4.52 -0.26 2.67; C22 4.21 -2.38 2.21; H23 4.71 -3.35 2.40; C24 2.77 -2.49 2.42; C25 1.97 -3.69 2.13; H26 2.30 -4.65 2.54; C27 0.57 -3.28 2.29; H28 -0.26 -3.97 2.39; C29 0.54 -1.92 2.64; H30 -0.36 -1.45 3.05; C31 1.89 -1.44 2.73; H32 2.19 -0.44 3.05; Ni(s) 0.09 -0.21 -1.43; Al(s) 0.23 1.88 -0.13; Al(s) 2.12 -0.15 0.01; Al(s) -1.98 -0.20 0.01; Al(s) 0.10 -2.22 0.03; Al(s) -3.91 1.81 0.05; Al(s) -1.85 3.80 0.06; Al(s) 4.25 -2.22 0.13; Al(s) 2.15 -4.22 0.06"}, "notes_on_the_results": {"doubts": ["It is 0.38 eV higher in rev-vdW-DF2 in the lowest pose found with no bond past the usual limit."]}, "run_times": ["a search for a fragment's poses with the learned potential PET-MAD (158 atoms): 5,159 s on 16 vCPUs (Intel Xeon).", "relaxations with a learned potential, and not DFT (158 atoms): 28 s on one shared H100.", "rev-vdW-DF2 relaxation of a slab, 7 runs (126 to 158 atoms): 69 to 755 s each on 16 vCPUs (AMD EPYC, Intel Xeon).", "rev-vdW-DF2 single point on a slab, with a search for lower electronic states, 4 runs (126 to 158 atoms): 41 to 988 s each on 16 vCPUs (AMD EPYC).", "r²SCAN+rVV10 single point on a slab, with a search for lower electronic states, 2 runs (126 to 158 atoms): 311 to 392 s each on 16 vCPUs (AMD EPYC, Intel Xeon).", "optB88-vdW single point on a slab, with a search for lower electronic states, 2 runs (126 to 158 atoms): 158 to 259 s each on 16 vCPUs (Intel Xeon).", "RPBE single point on a slab, with a search for lower electronic states, 2 runs (126 to 158 atoms): 84 to 196 s each on 16 vCPUs (AMD EPYC, Intel Xeon).", "rev-vdW-DF2 force constants of an adsorbate by finite differences in the DFT code, 6 runs (158 atoms): 870 to 2,532 s each on 16 vCPUs (AMD EPYC, Intel Xeon)."]}